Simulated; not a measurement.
{"formula": "SiO2", "space_group": "Cc", "property": "second-order optical susceptibility", "method": {"name": "r²SCAN perturbation theory to third order, for the electrons at low frequency with the ions held", "program": "The DFT code, with our own scripts for the figures over directions", "known_error": "In our tests on 17 crystals with gaps over 1.5 eV in r²SCAN, a main entry was typically 15% from the one measured with infrared light and at worst 3 times it, in NaNO₂, and small entries were far rougher."}, "notes": ["The response has local fields but no excitons, and keeps r²SCAN's own gap, which is about 6.3 eV on its k-mesh, though a mesh can miss the band edges.", "d is half of χ⁽²⁾, in Voigt's notation with x along a, y along b and z normal to both. Symmetry, and Kleinman's at low frequency, gives the entries that aren't listed, and all change sign in the inverted crystal.", "A powder's d is Kurtz and Perry's root mean square over orientations, which ignores phase matching. The largest d is a size, without its sign.", "Miller's ratio is the powder's d over the cube of the mean linear susceptibility.", "The remaining notes are on the crystal's structure and ground state.", "The gap in r²SCAN is typically 20 to 30% too narrow, by our tests."], "caution": "The crystal's structure or ground state is in some doubt; see the notes after the results.", "structure": {"cell": {"a": 5.053, "b": 8.613, "c": 8.282, "beta": 91.94}, "sites": [["Si", "4a", 0, 0.1262, 0], ["Si", "4a", 0.0026, 0.2096, 0.6257], ["O", "4a", 0.2995, 0.1562, 0.0661], ["O", "4a", 0.301, 0.2705, 0.6041], ["O", "4a", 0.4402, 0.4433, 0.0183], ["O", "4a", 0.4624, 0.328, 0.313]], "relaxed_in": "r²SCAN", "starting_structure": "a calculated one from the Materials Project"}, "values": {"powder_d_pm_per_V": 0.27, "largest_d_with_pump_and_harmonic_polarised_alike_pm_per_V": 0.45, "light_polarised_for_that_d": "at θ = 82° from z and φ = 0° from x", "d_pm_per_V": {"d11": 0.42, "d12": -0.25, "d13": -0.21, "d32": -0.12, "d31": 0.12, "d33": 0.01}, "refractive_indices_for_light_polarised": {"at θ = 66° from z and φ = 0° from x": 1.462, "along b": 1.463, "at θ = 24° from z and φ = 180° from x": 1.466}, "miller_ratio_pm_per_V": 0.178}, "measured": ["Measured: refractive index 1.47 (tridymite, at 589 nm, average over directions)."], "ground_state": {"method": "r²SCAN", "program": "dft", "energy_above_hull_meV_per_atom": 8, "magnetic_order": "none"}, "notes_on_the_results": {"notes": ["The remaining notes are on the crystal's structure and ground state.", "The crystal lies 8 meV per atom above another structure of this formula, a measured one (COD 9005017) in space group P3_221."]}, "run_times": {"this_property": ["r²SCAN DFPT Raman tensors and χ⁽²⁾ with their ground state (12 atoms, 32 k-points, 75-point k-mesh for the density and further k-points of its own for the field's response): 29 s on 16 vCPUs (AMD EPYC)."]}}